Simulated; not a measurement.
{"series": "Fluorite oxides, in a cell of 32 formula units, as a (111) film at +2% strain", "what_changes": "the host", "about": "These values are gathered from the members' own records, and the series may have further members that aren't given here. A pair of members is compared in the methods that have both. The methods disagree on it if two put it in opposite orders, each by more than any stated margin, and it's otherwise too close to tell if one is within that margin. Signs are counted likewise. A percentage is null where the mean size is within the margin. Agreement between methods doesn't show that they're right.", "quantities": [{"quantity": "the monoclinic (P2₁/c) phase's energy over that of the polar phase in the film's named orientation, in meV per formula unit"}, {"quantity": "the best-oriented polar phase's energy over that of the polar phase in the film's named orientation, in meV per formula unit"}, {"quantity": "the polar phase's gap, in eV", "methods_and_checks": ["DFT, from structures that the learned potential PET-MAD proposed. Each semilocal functional has its own relaxations, and any other method is a single point on those of r²SCAN+rVV10. A film is a bulk cell, strained from its own composition's stress-free polar phase. The gap counts a defect's level. The nearest checks against measurements follow. The HSE06 gap, against a film of Hf0.5Zr0.5O2: 6% too high on 1 value (mark 10%). This met our marks."], "members": [{"member": "Hf0.5Zr0.5O2"}, {"member": "HfO2"}, {"member": "ZrO2"}], "agreement": {"margin": 0.03, "all methods": {"on_each_member's_sign": {"agree": 3, "disagree": 0}, "on_each_pair's_order": {"agree": 3, "disagree": 0}}}}, {"quantity": "the barrier to uniform reversal by the tetragonal structure, in meV per formula unit"}, {"quantity": "the barrier to uniform reversal across the cation planes, in meV per formula unit"}, {"quantity": "the barrier on the lowest free path found, in meV per formula unit"}, {"quantity": "the polarisation that reverses by the tetragonal structure, in μC/cm²", "methods_and_checks": ["DFT, from structures that the learned potential PET-MAD proposed. Each semilocal functional has its own relaxations, and any other method is a single point on those of r²SCAN+rVV10. A film is a bulk cell, strained from its own composition's stress-free polar phase. The nearest checks against measurements follow, for r²SCAN+rVV10. The polarisation by the tetragonal route, against spontaneous ones inferred from Y-doped HfO2 films: 12% off on 3 values (mark 20%). This met our marks. That polarisation, against √3 times the remanent one of (111) HfO2 films with Ce, Y or Zr: 2.1 times as large on 5 values (mark 20%); the changes are 46% off; 2 of 2 go the right way. This missed our marks. A remanent value counts only the part of a film that is polar and switches."], "members": [{"member": "Hf0.5Zr0.5O2"}, {"member": "HfO2"}, {"member": "ZrO2"}], "agreement": {"margin": 0.3, "all methods": {"on_each_member's_sign": {"agree": 3, "disagree": 0}, "on_each_pair's_order": {"agree": 2, "disagree": 0, "too_close_to_tell": 1}}}}, {"quantity": "the polarisation that reverses across the cation planes, in μC/cm²", "methods_and_checks": ["DFT, from structures that the learned potential PET-MAD proposed. Each semilocal functional has its own relaxations, and any other method is a single point on those of r²SCAN+rVV10. A film is a bulk cell, strained from its own composition's stress-free polar phase. The nearest checks against measurements follow, for r²SCAN+rVV10. The polarisation by the tetragonal route, against spontaneous ones inferred from Y-doped HfO2 films: 12% off on 3 values (mark 20%). This met our marks. That polarisation, against √3 times the remanent one of (111) HfO2 films with Ce, Y or Zr: 2.1 times as large on 5 values (mark 20%); the changes are 46% off; 2 of 2 go the right way. This missed our marks. A remanent value counts only the part of a film that is polar and switches."], "members": [{"member": "Hf0.5Zr0.5O2"}, {"member": "HfO2"}, {"member": "ZrO2"}], "agreement": {"margin": 0.3, "all methods": {"on_each_member's_sign": {"agree": 3, "disagree": 0}, "on_each_pair's_order": {"agree": 2, "disagree": 0, "too_close_to_tell": 1}}}}]}